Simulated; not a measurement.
{"formula": "FeB", "space_group": "Pnma", "property": "relaxed structure and ground state", "method": {"name": "rVV10", "program": "VASP 6.6.1", "in_general": "The crystal is relaxed with density functional theory in VASP, a plane-wave PAW code, using rVV10, a nonlocal van der Waals functional, with spin. DFT starts from a learned potential's guess (PET-MAD or PET-OMat) where that lies near the starting structure, and from the starting structure too where the guess goes far. A few collinear magnetic orders are tried wherever a moment survives, and the relaxation keeps the starting symmetry unless such an order lowers it. All this is at 0 K, for perfectly ordered crystals, without zero-point energy, spin–orbit coupling or a Hubbard U. VASP gives the energies, forces and stresses, and our own optimiser moves the atoms and the cell, with the stress corrected for the finite cutoff.", "caveats": ["This functional's exchange is a GGA's, which makes a magnetic insulator's gap far too narrow, or closes it. In our test rev-vdW-DF2 gave NiCl₂ 1.0 eV, where HSE06 gave 4.2."]}, "notes": ["This functional's exchange is a GGA's, which makes a magnetic insulator's gap far too narrow, or closes it. In our test rev-vdW-DF2 gave NiCl₂ 1.0 eV, where HSE06 gave 4.2."], "values": {"volume_Å3_per_atom": 8.02, "density_g_per_cm3": 6.9, "formation_energy_eV_per_atom": -0.318, "band_gap_eV": 0.0, "magnetic_order": "ferromagnetic", "net_spin_moment_μB_per_formula_unit": 1.15, "largest_atomic_spin_moment_μB": 1.18}, "structure": {"cell": {"a": 5.434, "b": 2.947, "c": 4.007}, "sites": [["Fe", "4c", 0.1777, 0.25, 0.1204], ["B", "4c", 0.0343, 0.25, 0.6181]], "relaxed_in": "rVV10", "starting_structure": "a measured one from the Crystallography Open Database", "before_relaxation": {"space_group": "Pnma", "cell": {"a": 5.502, "b": 2.948, "c": 4.06}, "sites": [["Fe", "4c", 0.1771, 0.25, 0.1199], ["B", "4c", 0.0363, 0.25, 0.6141]]}}, "measured": ["Measured at 300 K: a = 5.502 Å, b = 2.948 Å and c = 4.060 Å (Bocarsly et al., Chemistry of Materials, 2019; COD 4003012). The relaxed volume is 2.6% smaller. In the measured cell, the relaxed fractional coordinates put every atom within 0.02 Å of its measured place."], "notes_on_the_results": {"notes": ["Relaxed FeB: space group Pnma, 8 atoms in the primitive cell, 8.02 Å³ per atom, 6.90 g/cm³", "Neighbours: Fe has 7 B (3 at 2.14, 2 at 2.15 and 2 at 2.16 Å) and 10 Fe (6 at 2.61, 2 at 2.91 and 2 at 2.95 Å). B has 2 B at 1.79 Å (111° apart) and 7 Fe (3 at 2.14, 2 at 2.15 and 2 at 2.16 Å).", "Formation energy: −0.318 eV per atom, from ferromagnetic bcc Fe (space group Im-3m) and α-rhombohedral B (space group R-3m).", "Magnetism: ferromagnetic, with a net moment of 1.15 μB per formula unit (μ₀M = 0.836 T). The moments within atomic spheres, whose radii are about 0.4 of each atom's shortest bond and so grow with it, are Fe 1.18, B −0.04 μB.", "This is the lowest state found from 20 collinear starts. On the structure relaxed from parallel spins, rougher runs with fewer k-points give the states these energies in meV per Fe, by the share of Fe–Fe pairs that are opposed: parallel, 0; 1/3 at 2.61 Å and half at 2.91 Å, +35; half at 2.61 Å and none at 2.91 Å, +37; 5/12 at 2.61 Å and 1/4 at 2.91 Å, +42; all at 2.61 Å and none at 2.91 Å, +53. With each relaxed and with the full k-points, the best other state lies 24 meV per Fe higher. The list leaves out further states, from +57 up.", "Band gap (rVV10): none, so it is a metal. The density of states at the Fermi level, averaged over about 0.1 eV, is 0.83 per eV per atom. Its spin polarisation is 76%, in favour of the minority spin."]}, "run_times": {"this_calculation": ["VASP, rVV10 single point, 17 runs (8 atoms): from 37 s (360 k-points, light settings) to 2.0 min (700 k-points, spin-polarised) on 16 vCPUs, summing to 18 min.", "VASP, rVV10 single point, 13 runs (spin-polarised): from 2.1 min (16 atoms, 180 k-points, light settings) to 21 min (32 atoms, 168 k-points) on 32 vCPUs, summing to 76 min.", "The learned potential PET-OMat, finite-difference Hessian to precondition DFT's relaxation, 8 runs: from 9 s (16 atoms) to 15 s (32 atoms) on 4 vCPUs, summing to 90 s.", "VASP, rVV10 relaxation, 4 runs (8 atoms): from 3.8 min (320 k-points, 7 steps) to 5.6 min (704 k-points, spin-polarised, 3 steps) on 16 vCPUs, summing to 19 min.", "VASP, rVV10 relaxation, 5 runs: from 6.6 min (16 atoms, 144 k-points, 4 steps) to 68 min (16 atoms, 160 k-points, spin-polarised, 8 steps) on 32 vCPUs, summing to 3.0 h.", "VASP, rVV10 single point with band energies (8 atoms, 704 k-points, bands at 310 k-points, spin-polarised): 4.6 min on 16 vCPUs (AMD EPYC).", "Together these used 147 vCPU-hours."]}}